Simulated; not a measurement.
{"material": "amorphous Al₈₉Si₁₁ oxynitride with 50% N", "nominal_atomic_percent": {"Al": 39.66, "N": 27.72, "O": 27.72, "Si": 4.9}, "how_its_cells_were_made": "The learned potential PET-MAD-S 1.6 cooled 6 melts of about 101 atoms (starting temperature 3500 to 4200 K) at 77 to 93 K/ps, with its pressure corrected to DFT's, to 45% of their starting temperature, and then to 300 K in a few ps. VASP, in r²SCAN+rVV10 without spin, then relaxed each glass's atoms and volume at 0 K. Springs kept the hot anions from pairing. So fast a quench leaves more disorder than a real glass has, and the composition may really crystallise or unmix.", "cell": "Number 5 of 6. One cell's values scatter about the glass's.", "atoms_in_the_cell": {"Al": 40, "N": 28, "O": 28, "Si": 5}, "structure": {"method": "A learned potential's quench, last relaxed in r²SCAN+rVV10 by our DFT code.", "cubic_cell_side_angstrom": 10.515, "positions_angstrom": {"Al": [[8.25, 1.92, 8.92], [9.52, 4.62, 9.51], [5.55, 5.92, 3.58], [5.26, 4.26, 5.92], [1.13, 1.5, 1.23], [9.47, 1.33, 2.75], [4.16, 3.53, 3.2], [7.59, 0.35, 4.41], [0.03, 7.02, 4.35], [4.51, 8.38, 9.02], [9.6, 7.27, 8.83], [6.43, 9.05, 2.61], [8.0, 8.21, 5.51], [0.32, 6.42, 1.37], [9.72, 2.22, 5.71], [3.56, 0.03, 3.13], [1.31, 8.75, 7.87], [7.27, 9.26, 9.8], [2.74, 5.58, 4.97], [7.22, 3.22, 3.93], [5.21, 6.95, 6.49], [2.07, 0.8, 5.99], [5.47, 9.7, 6.72], [8.75, 5.26, 3.84], [4.4, 5.87, 9.76], [2.3, 3.27, 5.98], [1.44, 5.53, 8.08], [10.08, 10.33, 10.37], [8.32, 5.2, 6.41], [2.6, 8.55, 5.22], [4.86, 1.63, 5.5], [2.46, 7.72, 10.5], [2.05, 4.34, 10.38], [1.05, 4.17, 2.82], [3.99, 2.63, 0.26], [6.09, 4.49, 1.48], [0.62, 2.23, 8.55], [6.99, 6.27, 8.87], [10.24, 9.84, 5.24], [1.09, 9.37, 2.37]], "N": [[4.55, 5.87, 5.13], [9.39, 0.82, 4.56], [2.52, 4.01, 4.03], [10.41, 9.22, 8.88], [7.55, 1.63, 2.88], [6.22, 5.78, 0.14], [10.26, 0.09, 1.66], [8.97, 9.4, 6.49], [8.44, 0.12, 9.4], [4.28, 7.58, 0.22], [4.17, 3.04, 6.71], [6.89, 8.6, 0.91], [8.67, 3.73, 5.14], [5.75, 9.73, 8.69], [8.66, 5.56, 8.18], [10.36, 5.68, 3.07], [2.06, 1.9, 7.5], [0.75, 4.06, 9.02], [8.87, 6.6, 5.19], [4.18, 1.49, 9.42], [5.18, 2.74, 1.67], [1.4, 9.63, 6.17], [9.61, 1.56, 7.55], [5.17, 6.74, 8.31], [1.18, 8.0, 1.18], [7.13, 4.89, 3.03], [5.49, 3.07, 4.48], [5.33, 0.03, 2.71]], "O": [[5.64, 7.42, 2.68], [6.56, 5.25, 6.53], [0.04, 8.73, 3.86], [6.59, 1.86, 8.36], [2.34, 2.76, 0.8], [2.74, 9.07, 3.58], [1.73, 7.0, 4.96], [3.87, 4.22, 10.02], [0.6, 1.26, 10.02], [6.44, 8.19, 6.24], [2.07, 4.94, 6.55], [6.25, 0.45, 5.6], [7.89, 7.82, 9.01], [8.64, 3.21, 9.99], [9.87, 6.2, 10.38], [2.74, 8.68, 8.93], [4.05, 8.45, 6.27], [4.17, 0.52, 6.92], [7.56, 9.14, 3.97], [0.97, 2.2, 5.36], [0.62, 7.04, 7.78], [2.29, 0.36, 1.97], [4.58, 5.07, 2.38], [0.17, 2.65, 2.39], [1.5, 5.07, 1.32], [3.34, 1.05, 4.63], [6.39, 0.85, 0.32], [2.44, 6.09, 9.52]], "Si": [[9.32, 10.25, 7.91], [5.81, 7.32, 0.95], [3.69, 1.85, 7.86], [6.12, 1.29, 1.89], [5.74, 0.86, 9.3]]}}, "density": {"method": "The volume that VASP's r²SCAN+rVV10 gave after the learned potential's quench.", "known_error": "It was 4% from the measured density (root mean square) in 45 oxide glasses and dense films.", "g_per_cm3": 2.94}, "thermal_conductivity": {"method": "Calculated by the harmonic theory of Allen and Feldman, in r²SCAN+rVV10 without spin, by our plane-wave PAW DFT code. That relaxed the cell's atoms again at its volume, to 0.003 eV/Å, and found its force constants by perturbation theory, at 500 eV and Γ. They were interpolated to 4×4×4 wavevectors, with the long-ranged forces of the Born charges. A mode's diffusivity sums its couplings to the others by the heat flux, and we gave that sum's delta function a Gaussian's standard deviation of 1.6 meV, which is four spacings of the lower half of the modes. The modes have Bose–Einstein statistics, and the structure is frozen at every temperature. Anharmonicity, the long free paths of sound waves, any electrons' heat and a film's interfaces are left out.", "known_error": "It usually reads low, and it failed its check on films. For about 55 bulk oxide glasses at room temperature, it gave a median 0.8 of the measured value, and 0.65 to 1.1 for eight in ten. About a quarter of those were measured as diffusivities, which we multiplied by our own heat capacities. For 19 oxide and nitride films the median was 0.8 too, but that range was 0.5 to 1.6, and it predicted the changes between one laboratory's films no better than assuming none. In–Zn and In–Ga–Zn oxides read 0.45 to 0.75, and no oxide of Hf or Zr could be checked. Other temperatures are nearly unchecked, and the cold values can be much lower still, as Si₃N₄'s was at 100 K.", "cautions": ["Some of these results are doubtful; see the notes after them."], "at_300_k_w_per_m_k": 1.41, "along_x_y_and_z_at_300_k_w_per_m_k": [1.38, 1.54, 1.3], "by_temperature_w_per_m_k": {"100 K": 0.519, "150 K": 0.838, "200 K": 1.09, "250 K": 1.27, "300 K": 1.41, "400 K": 1.58, "500 K": 1.69, "600 K": 1.75}, "notes_on_the_results": {"cautions": ["In this cell, halving or doubling the Gaussian changes the value at 100 K by 15%."]}}, "dielectric_response": {"method": "Perturbation theory in r²SCAN+rVV10 by our DFT code, on a shifted 2×2×2 mesh, with the ions' part from the harmonic modes at Γ. One soft mode can dominate that part in a cell.", "known_error": "These weren't themselves checked against measurements. In 356 oxide cells both constants were a median 2% above those of a method in VASP, whose static constant erred by about 25% against measured oxides. That one was 1.6 to 1.8 times too high for five of nine films with much La or Zr, and only 0.4 to 0.6 of the four highest measured constants, those of Nb₂O₅, SrTa₂O₆, LaLuO₃ and a bismuth borate.", "electronic_dielectric_constant": 3.38, "static_dielectric_constant": 7.82, "mean_born_charges_e": {"Al": 2.62, "N": -2.27, "O": -2.0, "Si": 2.99}}, "run_times": ["r²SCAN+rVV10 relaxation, perturbation theory with a field and Allen–Feldman sums in our DFT code (101 atoms): 337 s on 16 vCPUs (AMD EPYC)."]}